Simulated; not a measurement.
{"formula": "MgTi2Ga2", "space_group": "P4/mbm", "property": "plasma frequency and Fermi velocity", "method": {"name": "r²SCAN", "program": "The DFT code and BoltzTraP2 26.3.1", "known_error": "In our tests on 28 metals, its plasma frequencies missed the measured ones by 13% in the median and were mostly too high, most of all in the magnets Fe and FeSn, at 1.7 and 2.6 times the measured."}, "notes": ["BoltzTraP2 interpolated the bands from 315 irreducible k-points. The sums over the Fermi surface are at 300 K, without spin–orbit coupling. The plasma frequency is Drude's, unscreened. All electrons are taken to have one mean free path λ, which isn't calculated. Correlations that make electrons heavier are left out."], "structure": {"cell": {"a": 6.957, "c": 3.48}, "sites": [["Mg", "2a", 0, 0, 0], ["Ti", "4h", 0.1758, 0.6758, 0.5], ["Ga", "4g", 0.3757, 0.8757, 0]], "relaxed_in": "r²SCAN", "starting_structure": "a calculated one from the Alexandria database"}, "values": {"plasma_frequency_eV": 1.56, "rms_fermi_velocity_1e5_m_per_s": 2.18, "resistivity_times_mean_free_path_1e-16_ohm_m2": 47.3, "lowest_plasma_frequency_eV": 1.48, "highest_plasma_frequency_eV": 1.6, "resistivity_times_mean_free_path_along_best_axis_1e-16_ohm_m2": 43.9, "resistivity_times_mean_free_path_along_worst_axis_1e-16_ohm_m2": 56.1}, "ground_state": {"method": "r²SCAN", "program": "dft", "energy_above_hull_meV_per_atom": 57, "magnetic_order": "none"}, "notes_on_the_results": {"notes": ["The plasma frequency is 1.60 eV in the ab plane and 1.48 along c, with a root mean square of 1.56. On their own k-mesh, these sums have 0.33 states per eV and atom at the Fermi level.", "The resistivity times λ is 43.9 × 10⁻¹⁶ Ω m² in the ab plane and 56.1 along c, with a harmonic mean of 47.3."]}, "run_times": {"this_property": ["r²SCAN single point with band energies (10 atoms, 252 k-points, bands at 60 k-points): 13 s on 4 vCPUs (AMD EPYC).", "r²SCAN single point with band energies, 4 runs (10 atoms, 252 k-points): from 9 s (bands at 315 k-points) to 10 s (bands at 320 k-points) on 16 vCPUs (AMD EPYC), summing to 39 s.", "BoltzTraP2, band interpolation and Boltzmann transport, 3 runs (10 atoms, 8 bands): from 3 s (60 irreducible k-points) to 3 s (315 irreducible k-points) on 4 vCPUs (Intel Xeon), summing to 9 s.", "Together these used 12 vCPU-minutes."]}}